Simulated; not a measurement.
{"formula": "Pb7O4(BO3)Br3", "space_group": "C2/c", "property": "the gap and the moments in a hybrid functional", "method": {"name": "a hybrid functional, starting from the crystal as relaxed in r²SCAN", "program": "dft", "settings": {"hybrid": "r2SCANh"}, "run_in": "r²SCANh", "as_run": ["The DFT code calculated the crystal as relaxed in r²SCAN, with no atom moved, in r²SCANh, which has 10% exact exchange at every range, with the rest of exchange and correlation from r²SCAN."], "in_general": "Bands and any moments are made self-consistent in the hybrid from the ground state's magnetic order, with atoms held and without spin–orbit coupling. The less a crystal screens, the more exact exchange it needs. In our tests against 125 nonmagnetic solids' measured gaps, HSE06 was mostly nearer where PBE0 gave under 5 eV, which averaged 0.5 too wide. PBE0 was nearer above. Beyond 6.5 eV both fell short. The DFT code gives the levels and the moments, and our own scripts find the band edges among them.", "caveats": ["Spin–orbit coupling, which is left out, may narrow this gap. In our tests on 186 insulators with lead, pooled over methods from PBE and r²SCAN to hybrids and G₀W₀, it took 0.3 eV off the gap in the median, and up to 1.4."]}, "notes": ["The DFT code calculated the crystal as relaxed in r²SCAN, with no atom moved, in r²SCANh, which has 10% exact exchange at every range, with the rest of exchange and correlation from r²SCAN."], "values": {"band_gap_by_r²SCANh_in_eV": 2.89}, "structure": {"cell": {"a": 16.476, "b": 8.943, "c": 21.545, "beta": 98.27}, "sites": [["Pb", "8f", 0.0316, 0.1526, 0.9477], ["Pb", "8f", 0.0387, 0.2394, 0.1138], ["Pb", "8f", 0.1109, 0.461, 0.5147], ["Pb", "8f", 0.115, 0.368, 0.6816], ["Pb", "8f", 0.1424, 0.2312, 0.283], ["Pb", "8f", 0.1885, 0.0654, 0.5773], ["Pb", "8f", 0.2315, 0.1677, 0.8543], ["B", "8f", 0.2173, 0.0039, 0.7143], ["O", "8f", 0.0155, 0.3468, 0.0187], ["O", "8f", 0.065, 0.0445, 0.0496], ["O", "8f", 0.1019, 0.2614, 0.5884], ["O", "8f", 0.1424, 0.4222, 0.1234], ["O", "8f", 0.1901, 0.1066, 0.1717], ["O", "8f", 0.2289, 0.031, 0.2776], ["O", "8f", 0.2317, 0.1463, 0.6945], ["Br", "4c", 0.25, 0.25, 0], ["Br", "4e", 0, 0.9641, 0.25], ["Br", "8f", 0.0737, 0.4627, 0.8491], ["Br", "8f", 0.1694, 0.1397, 0.4152]], "relaxed_in": "r²SCAN", "starting_structure": "a measured one from the Crystallography Open Database"}, "notes_on_the_results": {"notes": ["Band gap (r²SCANh): 2.89 eV, indirect, from a point near k = (0.13, 0.4, 0) to Γ. At their nearest, the two edges' k-points lie 0.29 Å⁻¹ apart. The least direct gap is 2.93 eV, at Γ. Spin–orbit coupling, which is left out, may narrow this gap. In our tests on 186 insulators with lead, pooled over methods from PBE and r²SCAN to hybrids and G₀W₀, it took 0.3 eV off the gap in the median, and up to 1.4. r²SCAN's own gap is 2.31 eV, and its least direct gap is 2.35 eV. Here k is in the reciprocal axes of the conventional cell."]}, "run_times": {"this_calculation": ["r²SCANh single point with band energies (72 atoms, 4 k-points, bands at 1 k-point): 3.6 min on 32 vCPUs (Intel Xeon)."]}}